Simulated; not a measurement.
{"subject": "Diffusion of one C adatom on Fe(110)", "series": ["Adatoms on Fe(110), in which the adatom changes", "C adatoms on metals' bcc (110) faces, in which the substrate's metal changes"], "substrate": "The cell has Fe₆₄ and one adatom, in 9.91 × 9.91 Å at 109°, and is 21.6 Å high. It was cut from the bcc crystal (a = 2.861 Å in RPBE), with close-packed rows along x, and its lowest 32 atoms are held. In RPBE the slab's moments of over 0.3 μB are all parallel. The clean slab was relaxed in each semilocal method, also from one random shake, which found nothing lower by over 0.02 eV. No other reconstruction was tried, whatever the real face does.", "method": {"RPBE": "Plane-wave PAW in the DFT code, with a cutoff of 420 eV (the middle of a smooth one), 3 × 3 k-points centred on Γ, Gaussian smearing of 0.15 eV extrapolated to zero, and a dipole correction. Spin is collinear, with a free moment. Each site and saddle is converged to 0.03 eV/Å on DFT's own forces, and each saddle's DFT curvature along its path is negative or nearly zero, unless a doubt says otherwise. Forces had an SCF tolerance of 1e-6 eV an atom, which is looser than the default. Each energy had the default, and the program's search for lower electronic states. In a magnetic slab that search keeps the order of the slab's moments.", "r²SCAN+rVV10": "Converged in the same way at its own lattice constant (-0.2%), with a cutoff of 510 eV. Its points began at RPBE's, and it had no search of its own for other sites or paths.", "search": "The learned potential PET-OMat-S v1.0.0, corrected to this case's 9 RPBE points, proposed the structures. From 6 unlike places it found 1 site and traced 2 paths between sites. Exchange with the surface's atoms isn't covered. Every energy here is DFT's, but which sites a saddle joins, and the stability of each point in other directions, rest on that corrected potential.", "left_out": "The energies have no zero-point or thermal part, and no spin–orbit coupling. The cell is neutral, and the surface has no defects but those named."}, "known_errors": ["Against 87 measured barriers on flat faces, mostly of metals, r²SCAN+rVV10's median error is 26% (0.08 eV), more often too high than too low, which misses our mark of 20%. Between cases that share an adatom or a substrate and differ by over 0.1 eV, it has the right order in 169 of 186 pairs, with a mean error of 47% of the mean difference. The measurements have errors too, and those of different laboratories sometimes differ severalfold. On the 67 that all three have, the median errors are 25% in r²SCAN+rVV10, 26% in PBEsol and 19% in RPBE.", "Against 26 measured adsorption energies of metal atoms, nearly all on metals, r²SCAN+rVV10's median error is 26% (0.53 eV; always guessing the measured median gives 15%), and it binds too strongly in 21. That misses our mark of 10%.", "A harder search from other starts, begun on another potential, was made for 24 random cases of this sort. It changed none of 31 barriers by over 0.03 eV, and 2 more had a value in only one of the searches. Rearranged structures are only met by chance, and it met one over 0.1 eV below the usual search's lowest in 1 of those cases. In one its lowest site was 1.6 eV (20%) higher.", "In 15 random cases on flat metals, two more layers with a finer k-mesh and more vacuum changed barriers by a mean of 0.01 eV (2% of their mean size) and at most 0.03 eV, and adsorption energies by a mean of 0.04 eV (1% or less of their mean size) and at most 0.14 eV. In 1 case the larger cell gave no barrier. In one more the two cells' lowest sites were unlike structures, 2.8 eV apart.", "In 11 random cases on flat metals, a wider cell changed barriers by a mean of 0.01 eV (3% of their mean size) and at most 0.07 eV, and adsorption energies by a mean of 0.04 eV (1% of their mean size) and at most 0.11 eV. In one more the two cells' lowest sites were unlike structures, 1.1 eV apart."], "meanings": "An adsorption energy is from the clean slab and the free atom, and is negative where the atom binds. A barrier for hopping is the highest saddle on the lowest route that was found from the adatom's lowest site to a copy of it, less that site's energy. A structure counts as rearranged, and not as a site, if an atom of the slab has left its place, or if the adatom lies over 2 Å below where it would touch the slab from above (by covalent radii).", "energies_eV": {"barrier for hopping, in the easiest direction": {"RPBE": 1.024, "r²SCAN+rVV10": 1.025}, "adsorption energy": {"RPBE": -7.575, "r²SCAN+rVV10": -7.724}}, "rates_per_second": {"about": "At 25, 100, 250 and 400 °C, for crossing one copy of that saddle from the site that its barrier counts from, by transition-state theory with no tunnelling or recrossing. Every method takes RPBE's prefactors, which treat the adatom alone, on a held slab, as a quantum harmonic oscillator. The prefactors haven't been checked against measurements, and an error of 0.1 eV in a barrier changes a rate 49-fold at 25 °C and 5.6-fold at 400 °C.", "hopping, in the easiest direction": {"prefactor": "1.0e13, 1.0e13, 9.6e12, 9.4e12 (from vibrations of 9.1, 14.5 and 21.6 THz at the site, and 17.1 and 18.2 THz across the saddle)", "RPBE": "5.1e-5, 1.5e-1, 1.3e3, 2.0e5", "r²SCAN+rVV10": "4.9e-5, 1.4e-1, 1.3e3, 2.0e5"}}, "routes_in_RPBE": {"barrier for hopping, in the easiest direction": "Routes of this height span the whole plane. On the corrected potential one of them has 1 move, of 2.5 Å, and advances by (-0.8, 2.3) Å."}, "sites_and_saddles_in_RPBE": {"lowest site": {"place": "a long bridge (the lattice's own site)", "nearest_neighbours_A": "2 Fe at 1.80, 2 Fe at 1.96", "height_over_the_clean_slab's_outermost_atom_A": 0.39, "most_displaced_atom_of_the_slab": "Fe, by 0.32 Å", "adatom's_Bader_charge_e": -1.07, "adatom's_Hirshfeld_moment_muB_along_the_top_layer's": -0.15, "change_in_the_work_function_eV": 0.11, "atoms_around_the_adatom_A": "C 0.00 0.00 0.00; Fe -1.01 -1.43 -0.41; Fe 1.01 1.43 -0.41; Fe 1.57 -1.11 -0.38; Fe -1.57 1.11 -0.38; Fe 0.00 0.00 -2.36; Fe 2.48 0.02 -2.41; Fe 0.81 -2.35 -2.41; Fe -0.81 2.35 -2.41; Fe -2.48 -0.02 -2.41; Fe -0.01 -3.59 -0.38; Fe 3.39 1.20 -0.38; Fe 0.01 3.59 -0.38; Fe -3.39 -1.20 -0.38; Fe 1.68 2.38 -2.45; Fe -1.68 -2.38 -2.45"}, "saddle of the hop": {"energy_over_the_lowest_site_eV": 1.024, "place": "a short bridge", "nearest_neighbours_A": "2 Fe at 1.75", "height_over_the_clean_slab's_outermost_atom_A": 1.02, "most_displaced_atom_of_the_slab": "Fe, by 0.19 Å", "adatom's_Bader_charge_e": -0.82, "adatom's_Hirshfeld_moment_muB_along_the_top_layer's": -0.18, "change_in_the_work_function_eV": 0.15, "adatom's_rough_share_of_the_motion_along_the_path": 0.94, "atoms_around_the_adatom_A": "C 0.00 0.00 0.00; Fe 1.37 -0.07 -1.08; Fe -1.37 0.07 -1.08; Fe 0.38 2.18 -0.91; Fe -0.38 -2.19 -0.91; Fe -0.42 1.17 -3.06; Fe 0.42 -1.17 -3.06; Fe -2.12 2.38 -1.02; Fe 2.12 -2.38 -1.02; Fe 2.86 2.29 -1.02; Fe -2.87 -2.30 -1.02; Fe 2.07 1.16 -3.06; Fe 3.74 -0.04 -1.00; Fe -2.07 -1.16 -3.06; Fe -3.75 0.03 -1.00"}}, "clean_surface": {"work_function_eV": {"RPBE": 4.62, "r²SCAN+rVV10": 4.99}, "top_layer's_d_band_centre_from_the_Fermi_level_eV": {"RPBE": {"Fe": -0.7}}, "largest_Hirshfeld_moment_of_an_atom_muB": {"RPBE": 2.73, "r²SCAN+rVV10": 2.88}}, "free_atom": {"moment_muB": {"RPBE": 2.0, "r²SCAN+rVV10": 2.0}}, "run_times": ["r²SCAN+rVV10 relaxation of a bulk metal in the DFT code (1 atoms): 10 s on 8 vCPUs (AMD EPYC).", "r²SCAN+rVV10 relaxation of a clean slab (64 atoms): 313 s on 16 vCPUs (AMD EPYC).", "RPBE relaxation of a bulk metal in the DFT code (1 atoms): 7 s on 8 vCPUs (AMD EPYC).", "RPBE relaxation of a clean slab, 2 runs (64 atoms): 170 to 349 s each on 16 vCPUs (Intel Xeon).", "search for sites and paths on the learned potential PET-OMat-S v1.0.0 (65 atoms): 62 s on 8 vCPUs (AMD EPYC).", "RPBE single points that steer the search in the DFT code, 3 runs (65 atoms): 11 to 15 s each on one H100.", "search for sites and paths on the learned potential PET-OMat-S v1.0.0, corrected to the DFT points so far, 2 runs (65 atoms): 141 to 201 s each on 8 vCPUs (AMD EPYC, Intel Xeon).", "RPBE points that settle a minimum, and its search for lower states, in the DFT code (65 atoms): 41 s on one H100.", "RPBE points that settle a saddle, and its search for lower states, in the DFT code (65 atoms): 32 s on one H100.", "RPBE single point of a clean slab, with the search for lower states, in the DFT code (64 atoms): 142 s on 16 vCPUs (AMD EPYC).", "RPBE states of a free atom in the DFT code (1 atoms): 84 s on 8 vCPUs (AMD EPYC 9755).", "RPBE single points for the adatom's vibrations in the DFT code, 2 runs (65 atoms): 38 to 46 s each on one H100.", "r²SCAN+rVV10 single point of a clean slab, with the search for lower states, in the DFT code (64 atoms): 958 s on 16 vCPUs (Intel Xeon).", "r²SCAN+rVV10 states of a free atom in the DFT code (1 atoms): 70 s on 8 vCPUs (Intel Xeon).", "r²SCAN+rVV10 points that settle a minimum, and its search for lower states, in the DFT code (65 atoms): 33 s on one H100.", "r²SCAN+rVV10 points that settle a saddle, and its search for lower states, in the DFT code (65 atoms): 47 s on one H100."]}